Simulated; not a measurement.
{"material": "amorphous SiO₂/largely crystalline HfO₂ with an oxide layer of 50% Ba and 50% Bi", "family": "dipole layers between amorphous silica and largely crystalline hafnia", "design": {"dopant": "Ba", "codopant": "Bi", "share": 50}, "added_cations_1e14_per_cm2": {"Ba": 3.63, "Bi": 3.63}, "method": "Learned potentials made this structure. NEP89 quenched the two films, and PET-MAD relaxed them, and then, with every mass set to 25 u, melted the middle of the stack at 5000 K, held it at 3200 K for 4.5 ps, cooled it to 1400 K in 9 ps and then to 100 K, and relaxed it. r²SCAN at 500 eV (PAW, Γ point, dipole correction) then relaxed it for up to 12 steps, towards 0.12 eV/Å. Atoms tagged 0 stayed where the potentials put them, and those tagged 2 moved as one body. The undoped stacks' and crystalline oxides' values were calculated beforehand in the DFT code, with the same PAW files. A threshold shift is the vacuum step of a blank, which is the same stack with a layer of HfO₂, less this stack's.", "check_against_measurements": "This method missed its check: for six elements, differences between mean shifts were 0.32 V off, where 0.25 was allowed and predicting no change gives 0.44. That supports a large change's direction, and not its size. The other quantities are unchecked. No measured shift was compared for Ba. No measured shift was compared for Bi.", "limits": "There is no silicon channel, gate metal or fixed charge, and the layer was put at the interface by hand. The potentials have no explicit long-range electrostatics. PET-MAD's energies favour large dipoles more than r²SCAN's do, so it probably exaggerates differences between layers. The slab's free faces can set its gap. The melt's height is fixed by an assumed volume for each oxide, which the added thickness mostly repeats.", "note": "This is one small glass. Its step scatters from glass to glass by 0.6 to 1.2 V, depending on the layer, so only the mean of many is a prediction. A state's shares are as the DFT code divides it among the atoms, and another division would give other shares.", "zero_of_the_shifts": "The blank only adds HfO₂ to HfO₂, which should shift nothing, yet its vacuum step lies 0.26 ± 0.05 V from that of the stack with no layer, for an unknown cause. So the zero of these shifts is unsure by about that much, and those from the blank were mostly more negative than the measured ones.", "threshold_shift_of_all_cells_V": {"mean": -1.156, "standard_error": 0.077, "cells": 127, "mean_from_the_stack_with_no_layer": -0.893}, "r2SCAN": {"vacuum_step_hafnia_less_silica_eV": 0.068, "slab_gap_eV": 3.096, "highest_filled_state_shares": {"O": 0.79, "Si": 0.01, "Hf": 0.02, "Bi": 0.18, "Ba": 0.01}, "lowest_empty_state_shares": {"O": 0.45, "Si": 0.01, "Hf": 0.02, "Bi": 0.5, "Ba": 0.02}, "threshold_shift_V": -1.713, "largest_force_left_eV_per_angstrom": 3.061, "dopants": {"Ba": {"effective_coordination_number": 4.84, "oxygen_bond_angstrom": 2.726, "share_of_its_oxygens_on_Si": 0.67, "share_of_its_oxygens_on_Hf": 0.33}, "Bi": {"effective_coordination_number": 3.86, "oxygen_bond_angstrom": 2.242, "share_of_its_oxygens_on_Si": 0.31, "share_of_its_oxygens_on_Hf": 0.62}}, "Si_O_Si_bridges": 43, "oxygens_on_one_Si": 10, "O_O_bonds": 0}, "structure_from_the_learned_potentials": {"cell_angstrom": [10.5, 10.5, 30.0], "elements": "O O O O O O Si Si Si O O O Si O Si Si Si Si O O O O O Si O O O Si O O Si O O O Si O O O Si O O Si O O O O O Si Si O Si O O O O O Si O O Si O Si O Si Si Si O O Si O O O O Hf Hf O Hf Hf O O Hf O O O Hf O O O O O O O Hf O Hf O O O O O Hf Hf O O O Hf Hf Hf O Hf O Hf O O O Hf O Hf O O O O O Hf O O O O O Hf O O Hf O Hf O O O Hf O O Hf Hf O Bi Ba O O Ba O O O Bi O Bi Bi Ba O O O O Ba", "tags": "110011000000110100011000011101011011011011000001000010111000010101010111122221121222212121222121212221222112111121121212212111122212111111112212111111111111111111", "positions_angstrom": [[0.449, 5.539, 12.114], [2.941, 5.488, 10.966], [2.245, 6.961, 6.118], [9.739, 0.756, 5.331], [1.236, 1.329, 11.295], [7.663, 10.186, 9.414], [4.377, 3.445, 6.899], [8.325, 4.834, 6.679], [2.793, 5.748, 7.046], [3.972, 4.904, 6.267], [1.731, 2.239, 8.969], [9.006, 8.667, 5.659], [8.464, 0.634, 10.453], [4.622, 8.477, 13.171], [6.05, 4.673, 8.907], [9.265, 9.909, 13.157], [5.438, 9.182, 6.735], [8.047, 7.608, 6.456], [8.058, 1.578, 7.102], [9.757, 1.231, 9.669], [4.028, 7.842, 10.65], [2.16, 9.079, 7.868], [0.265, 2.458, 6.908], [9.608, 6.411, 8.69], [4.755, 3.789, 8.459], [7.045, 3.941, 9.912], [2.177, 7.503, 12.44], [1.222, 10.169, 11.443], [3.973, 8.956, 6.06], [5.93, 3.395, 12.283], [6.451, 1.424, 6.979], [8.532, 4.301, 12.017], [3.883, 9.28, 18.966], [10.213, 9.863, 7.538], [9.826, 4.849, 11.218], [0.047, 3.632, 10.418], [1.187, 9.284, 5.461], [5.42, 5.928, 9.745], [7.349, 5.834, 17.075], [9.506, 5.06, 7.792], [9.303, 6.039, 10.221], [2.035, 5.884, 12.368], [5.422, 9.258, 8.378], [1.712, 4.614, 7.518], [3.032, 2.526, 6.785], [6.487, 8.022, 6.329], [5.645, 2.652, 6.267], [3.845, 6.413, 9.912], [9.346, 2.083, 6.242], [3.34, 6.514, 8.358], [2.411, 8.58, 6.332], [6.914, 4.845, 7.526], [8.651, 10.05, 11.645], [8.411, 7.38, 8.065], [0.727, 9.467, 10.048], [8.654, 8.462, 13.63], [0.519, 2.138, 10.075], [0.404, 7.352, 8.461], [8.251, 6.157, 5.742], [1.647, 2.975, 7.54], [6.047, 0.08, 6.176], [3.468, 8.443, 12.1], [5.942, 1.275, 8.512], [7.257, 3.395, 11.447], [10.173, 9.781, 5.917], [6.037, 10.382, 9.353], [8.738, 3.546, 5.758], [5.432, 10.43, 10.801], [0.667, 8.96, 8.482], [2.346, 5.192, 13.765], [2.786, 9.906, 11.761], [0.193, 7.292, 15.578], [1.906, 5.033, 16.985], [2.097, 4.414, 23.137], [9.094, 4.408, 23.143], [0.346, 0.272, 22.845], [0.351, 6.997, 24.238], [7.35, 8.037, 20.491], [7.398, 1.418, 18.88], [7.349, 5.523, 22.858], [9.141, 0.131, 19.222], [7.349, 0.274, 22.852], [5.6, 5.854, 24.669], [0.33, 2.994, 22.654], [3.847, 1.744, 24.238], [9.232, 4.133, 20.977], [2.096, 0.604, 24.655], [3.779, 4.053, 19.038], [5.594, 3.042, 24.622], [2.112, 1.591, 20.837], [2.106, 8.297, 24.601], [3.865, 8.246, 22.65], [0.342, 1.746, 24.237], [0.479, 2.438, 15.922], [3.856, 7.0, 24.237], [7.433, 6.633, 18.561], [9.101, 8.295, 24.615], [5.963, 5.02, 17.185], [2.102, 5.858, 24.661], [2.089, 3.044, 24.604], [5.601, 9.659, 23.133], [0.319, 7.965, 20.522], [9.097, 0.599, 24.663], [3.85, 0.274, 22.843], [5.606, 8.296, 24.613], [7.371, 2.689, 20.551], [5.631, 0.169, 19.111], [5.6, 4.408, 23.146], [2.146, 9.366, 20.983], [3.874, 2.685, 20.565], [3.824, 6.582, 18.874], [5.485, 5.26, 19.222], [5.592, 0.599, 24.661], [9.146, 1.585, 20.706], [2.123, 6.885, 20.752], [7.345, 1.746, 24.245], [5.508, 4.126, 21.0], [9.096, 9.658, 23.136], [2.124, 0.102, 17.157], [9.104, 5.852, 24.667], [3.855, 2.995, 22.657], [0.343, 9.348, 19.087], [3.853, 5.521, 22.853], [2.139, 0.093, 19.304], [8.95, 0.521, 14.238], [3.819, 1.319, 19.015], [9.277, 0.231, 17.141], [9.088, 3.042, 24.621], [7.343, 2.992, 22.66], [2.099, 9.663, 23.13], [9.008, 6.834, 20.644], [0.347, 5.52, 22.852], [3.904, 7.974, 20.498], [2.065, 4.181, 20.978], [0.392, 2.709, 20.578], [0.445, 3.978, 18.945], [9.099, 9.366, 20.997], [0.502, 1.403, 18.924], [2.109, 5.472, 19.283], [5.68, 6.826, 20.574], [0.345, 8.245, 22.652], [7.353, 6.999, 24.244], [9.17, 5.31, 19.25], [7.355, 8.244, 22.655], [1.859, 2.808, 17.47], [4.104, 8.816, 16.419], [0.351, 6.529, 18.988], [7.352, 4.168, 19.247], [4.12, 2.032, 11.291], [5.606, 9.362, 20.95], [7.771, 1.876, 11.174], [7.422, 9.383, 19.03], [8.856, 8.261, 15.798], [5.644, 1.604, 20.702], [0.607, 5.243, 15.357], [0.431, 0.328, 15.841], [7.383, 1.868, 16.361], [8.788, 5.049, 17.115], [5.65, 0.106, 17.099], [7.298, 6.84, 15.787], [0.369, 9.805, 12.754], [6.71, 8.009, 11.809]]}, "structure_after_r2SCAN": {"cell_angstrom": [10.5, 10.5, 30.0], "elements": "O O O O O O Si Si Si O O O Si O Si Si Si Si O O O O O Si O O O Si O O Si O O O Si O O O Si O O Si O O O O O Si Si O Si O O O O O Si O O Si O Si O Si Si Si O O Si O O O O Hf Hf O Hf Hf O O Hf O O O Hf O O O O O O O Hf O Hf O O O O O Hf Hf O O O Hf Hf Hf O Hf O Hf O O O Hf O Hf O O O O O Hf O O O O O Hf O O Hf O Hf O O O Hf O O Hf Hf O Bi Ba O O Ba O O O Bi O Bi Bi Ba O O O O Ba", "tags": "110011000000110100011000011101011011011011000001000010111000010101010111122221121222212121222121212221222112111121121212212111122212111111112212111111111111111111", "positions_angstrom": [[0.575, 5.457, 12.197], [2.906, 5.42, 10.73], [2.245, 6.961, 6.118], [9.739, 0.756, 5.331], [1.355, 1.138, 11.306], [7.604, 10.193, 9.48], [4.377, 3.445, 6.899], [8.325, 4.834, 6.679], [2.793, 5.748, 7.046], [3.972, 4.904, 6.267], [1.731, 2.239, 8.969], [9.006, 8.667, 5.659], [8.493, 0.645, 10.452], [4.876, 8.253, 13.147], [6.05, 4.673, 8.907], [9.394, 9.781, 13.095], [5.438, 9.182, 6.735], [8.047, 7.608, 6.456], [8.058, 1.578, 7.102], [9.814, 1.208, 9.681], [4.056, 7.764, 10.66], [2.16, 9.079, 7.868], [0.265, 2.458, 6.908], [9.608, 6.411, 8.69], [4.755, 3.789, 8.459], [7.06, 3.99, 9.934], [2.564, 7.045, 12.667], [1.329, 9.985, 11.474], [3.973, 8.956, 6.06], [5.966, 3.375, 12.328], [6.451, 1.424, 6.979], [8.563, 4.297, 12.01], [5.481, 7.766, 18.391], [10.213, 9.863, 7.538], [9.922, 4.789, 11.284], [0.159, 3.526, 10.581], [1.187, 9.284, 5.461], [5.47, 5.97, 9.689], [8.731, 4.669, 16.599], [9.506, 5.06, 7.792], [9.443, 5.986, 10.234], [2.21, 5.54, 12.226], [5.422, 9.258, 8.378], [1.712, 4.614, 7.518], [3.032, 2.526, 6.785], [6.487, 8.022, 6.329], [5.645, 2.652, 6.267], [3.884, 6.382, 9.86], [9.346, 2.083, 6.242], [3.34, 6.514, 8.358], [2.411, 8.58, 6.332], [6.914, 4.845, 7.526], [8.784, 10.046, 11.594], [8.411, 7.38, 8.065], [0.8, 9.398, 10.044], [8.619, 8.424, 13.529], [0.621, 2.044, 10.145], [0.404, 7.352, 8.461], [8.251, 6.157, 5.742], [1.647, 2.975, 7.54], [6.047, 0.08, 6.176], [3.626, 8.186, 12.181], [5.942, 1.275, 8.512], [7.265, 3.393, 11.452], [10.173, 9.781, 5.917], [5.956, 10.426, 9.397], [8.738, 3.546, 5.758], [5.357, 10.466, 10.84], [0.667, 8.96, 8.482], [2.691, 4.484, 13.216], [2.827, 9.597, 11.944], [1.051, 6.746, 15.647], [3.394, 3.711, 16.509], [3.707, 2.891, 22.548], [10.704, 2.885, 22.554], [1.955, -1.25, 22.256], [1.96, 5.475, 23.65], [8.946, 6.519, 19.908], [8.952, -0.178, 18.41], [8.958, 4.0, 22.269], [10.793, -1.317, 18.663], [8.958, -1.249, 22.263], [7.209, 4.331, 24.08], [1.939, 1.472, 22.065], [5.456, 0.222, 23.649], [10.796, 2.626, 20.411], [3.705, -0.918, 24.066], [5.396, 2.546, 18.466], [7.204, 1.519, 24.034], [3.732, 0.068, 20.202], [3.715, 6.775, 24.012], [5.474, 6.724, 22.061], [1.951, 0.223, 23.648], [2.444, 0.75, 15.044], [5.465, 5.477, 23.649], [8.854, 5.14, 18.204], [10.71, 6.772, 24.026], [7.496, 3.63, 16.674], [3.711, 4.335, 24.072], [3.698, 1.521, 24.015], [7.21, 8.136, 22.545], [1.899, 6.473, 19.943], [10.706, -0.923, 24.074], [5.459, -1.249, 22.254], [7.215, 6.773, 24.024], [8.955, 1.158, 19.997], [7.184, -1.376, 18.606], [7.21, 2.886, 22.557], [3.763, 7.857, 20.391], [5.462, 1.159, 19.962], [5.422, 5.077, 18.326], [7.046, 3.798, 18.75], [7.201, -0.924, 24.072], [10.784, 0.098, 20.127], [3.678, 5.376, 20.123], [8.954, 0.223, 23.656], [7.156, 2.59, 20.418], [10.706, 8.136, 22.547], [3.655, -1.648, 16.57], [10.713, 4.329, 24.078], [5.464, 1.472, 22.068], [1.955, 7.892, 18.548], [5.462, 3.999, 22.264], [3.75, -1.433, 18.679], [9.348, 0.509, 14.016], [5.478, -0.192, 18.344], [10.849, -1.028, 16.582], [10.697, 1.52, 24.032], [8.952, 1.47, 22.071], [3.708, 8.141, 22.541], [10.602, 5.313, 20.125], [1.956, 3.997, 22.263], [5.456, 6.455, 19.934], [3.618, 2.665, 20.332], [2.014, 1.229, 19.968], [1.855, 2.479, 18.303], [10.672, 7.866, 20.399], [2.144, -0.058, 18.294], [3.69, 3.967, 18.638], [7.219, 5.322, 20.128], [1.954, 6.722, 22.064], [8.962, 5.477, 23.656], [10.713, 3.816, 18.749], [8.964, 6.721, 22.066], [3.289, 1.43, 16.733], [5.612, 7.265, 15.76], [1.878, 5.05, 18.381], [8.973, 2.58, 18.598], [4.068, 1.814, 12.492], [7.261, 7.865, 20.307], [7.806, 1.886, 11.172], [9.154, 7.784, 18.32], [9.364, 7.807, 15.748], [7.198, 0.079, 20.163], [1.626, 4.786, 15.431], [2.004, -1.446, 15.279], [8.584, 1.142, 16.206], [10.211, 3.923, 16.498], [7.389, -1.653, 16.56], [8.404, 5.868, 15.584], [0.452, 9.431, 12.682], [6.928, 8.062, 11.487]]}, "run_times": ["melt and quench of 2 cells with the learned potential PET-MAD, 64 runs (162 atoms): 2,281 to 5,493 s each on 4 vCPUs (AMD EPYC, Intel Xeon).", "r²SCAN relaxation, 128 runs (162 atoms): 98 to 1,058 s each on 16 vCPUs (AMD EPYC, Intel Xeon).", "HSE06 single point, 4 runs (162 atoms): 398 to 1,083 s each on 16 vCPUs (AMD EPYC, Intel Xeon)."]}